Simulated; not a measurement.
{"formula": "AcPd4H6", "space_group": "P1", "property": "optical response and colour of a metal", "method": {"name": "r²SCAN", "program": "dft", "known_error": "In our tests on 21 metals, its reflectance near 633 nm missed the measured one by 4 percentage points in the median, but by 19 to 28 in copper, TiN and AuAl₂, and in an earlier test by 38 in VN."}, "notes": ["The spectrum is that of independent particles, without local fields or spin–orbit coupling. The free electrons' damping isn't calculated, but taken as 0.1 eV. The transitions between bands are smeared by 0.1 eV, and their lifetimes, which would smooth peaks and dips, are left out.", "A reflectance is a flat surface's at normal incidence, and the colour is that of its mirror reflection in daylight. They and ε are means over polarisations. The film is free-standing and has that mean ε, and the sunlight is AM1.5G. The sphere is far smaller than the wavelength, and a value for a range is a mean over photon energy.", "The lowest plasmon is taken as the first energy at which ε₁ rises through zero with an ε₂ under 2, or under 5 if that zero is sharp. The strongest peak of energy loss can lie far higher. Over 8 eV ε₁ often grazes zero, so the plasmon can be many eV wide, and another zero could have counted. Its energy hasn't been tested against measurement."], "values": {"unscreened_plasma_energy_of_free_electrons_eV": 3.14, "least_unscreened_plasma_energy_over_polarisations_eV": 2.64, "polarisation_of_plasmon_and_onset": "in the direction in which the crystal conducts best", "lowest_plasmon_eV": 21.16, "interband_onset_eV": null, "reflectance_percent": {"450 nm": 32, "550 nm": 36, "633 nm": 38, "650 nm": 38}, "permittivity_at_633_nm": {"ε1": 3.8, "ε2": 11}, "interband_ε2": {"0.5 eV": 4.9, "0.75 eV": 13, "1 eV": 19, "1.25 eV": 16, "1.5 eV": 12, "2 eV": 10, "3 eV": 7.5, "5 eV": 6.0}, "colour_CIELAB": {"L*": 67, "a*": 1, "b*": 5, "C*": 5}, "sunlight_absorbed_by_an_opaque_piece_percent": 59, "daylight_through_a_10_nm_film_percent": 43, "width_of_hyperbolic_range_eV": 0.07, "absorption_of_a_small_sphere_in_water_um2_per_um3": {"400 to 700 nm": 18, "700 to 1350 nm": 8.5}, "mean_interband_ε2_from_800_to_2500_nm": 14}, "structure": {"cell": {"a": 5.162, "b": 5.362, "c": 5.265, "alpha": 95.53, "beta": 106.74, "gamma": 113.75}, "sites": [["Ac", "1a", 0, 0, 0], ["Pd", "1a", 0.2408, 0.5594, 0.7973], ["Pd", "1a", 0.441, 0.7261, 0.3738], ["Pd", "1a", 0.5701, 0.2705, 0.6362], ["Pd", "1a", 0.7969, 0.4412, 0.2298], ["H", "1a", 0.0743, 0.5483, 0.0531], ["H", "1a", 0.149, 0.4317, 0.4458], ["H", "1a", 0.4324, 0.9332, 0.6897], ["H", "1a", 0.5107, 0.4202, 0.9283], ["H", "1a", 0.5969, 0.0729, 0.3349], ["H", "1a", 0.718, 0.5972, 0.515]], "relaxed_in": "r²SCAN", "starting_structure": "a calculated one from the Alexandria database"}, "ground_state": {"method": "r²SCAN", "program": "dft", "energy_above_hull_meV_per_atom": 3, "magnetic_order": "none"}, "notes_on_the_results": {"notes": ["The DFT code found the electrons' ground state again for the spectrum, with its own PAW datasets, at the structure that an earlier build had relaxed. The spectrum's ε₁ includes, at each photon energy, the part from the empty bands above those that are summed, and from the atoms' cores where their datasets allow that.", "The free electrons' plasma energy is 3.14 eV (3.6 at 36° from c, 3.1 at 23° from b and 2.6 at 45° from a). The plasmon is given for light polarised in the direction in which the crystal conducts best. That polarisation's ε₁ first rises through zero at 1.12 eV, but with an ε₂ of 13 that is too damped to count as a plasmon. The lowest zero that is sharp, or has little loss, is the plasmon at 21.16 eV.", "Up to 8 eV, the mean ε₂ of the transitions between bands has a local peak of 19 at 1.0 eV. For light polarised in the direction in which the crystal conducts best, the ε₂ of the transitions between bands is already over 1 at 0.3 eV, the lowest energy that is looked at, so no onset is given. A clear window, in which it stays under 1 just above the plasmon, is looked for only where the plasmon lies under 5 eV.", "At 633 nm, depending on the polarisation, the reflectance runs from 35 to 40%, a contrast of 5 points.", "The absorption of a small sphere of it in water has no strong, clear peak between 0.5 and 5 eV, but rises to 48 μm² per μm³ by 5 eV. The sphere's plasmon needs ε₁ near −3.5 and a small ε₂.", "From 0.56 eV to 0.63 eV the crystal is hyperbolic: ε₁ is negative for one polarisation and positive for another, and in both larger in size than ε₂. The loss matters least at 0.59 eV, where ε is −18 + 14i at 46° from c and 12 + 8.6i at 45° from c. Its lower end is set by the positive ε₁, and just beyond it ε is 7.5 + 8.2i at 46° from c. Its upper end is set by the negative ε₁, and just beyond it ε is −13 + 13i at 47° from c.", "ε₁ only grazes zero at the plasmon of 21.16 eV, so a small change in ε₁ would remove that crossing. From 20.77 eV, where it turns negative, up to the plasmon, it stays within 0.05 of zero."]}, "run_times": {"this_property": ["r²SCAN single point with independent-particle optics (11 atoms, 504 k-points, 73 empty bands, k·p interpolation between the k-points): 52 s on 16 vCPUs (Intel Xeon)."]}}